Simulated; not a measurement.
{"formula": "K2AgSb3O9", "space_group": "Pn-3", "property": "point defect", "of": {"defect": "Sb vacancy"}, "method": {"name": "DD-RSH-CAM supercell at one k-point, with the atoms held where r²SCAN left them after a search in PBEsol, and corrected for its size", "program": "VASP 6.6.1, with our DFT code for the band gap and the permittivities, and pydefect 0.10.1 for the correction"}, "notes": ["VASP then ran DD-RSH-CAM on seven of the defect's structures and on the perfect cell, with the atoms held. Those are the states that were stable in r²SCAN or might become so, and the hybrid hasn't tested any other charge. The valence-band top is the perfect cell's highest level, moved by r²SCAN's step from its k-point to the true top, and the gap of 4.9 eV is DD-RSH-CAM's by our DFT code. These values leave out spin–orbit coupling, which narrows the ground state's gap by 0.10 eV. DD-RSH-CAM's share of exact exchange falls from 100% at short range to 29% at long range, which is the inverse of the crystal's electronic permittivity, and is half way between at 0.3 Å.", "Only the nearest neighbours are listed, so longer bonds may be left out.", "The remaining notes are on the crystal's structure and ground state.", "r²SCAN puts Cu's and Ag's filled d levels too high, so such a compound's gap is typically 0.8 to 1.5 eV too narrow, and can close.", "With spin–orbit coupling a gap in r²SCAN is usually too narrow, so it needn't be nearer the real one than the gap without."], "caution": "Some of these results are doubtful; see the notes after them.", "structure": {"origin_choice": 2, "cell": {"a": 9.528}, "sites": [["K", "8e", 0.3976, 0.3976, 0.3976], ["Ag", "4b", 0, 0, 0], ["Sb", "12g", 0.0912, 0.75, 0.25], ["O", "12f", 0.612, 0.25, 0.25], ["O", "24h", 0.0393, 0.0897, 0.7506]], "relaxed_in": "r²SCAN", "starting_structure": "a guess, made by putting other elements into another crystal's structure, and relaxing or resizing it with learned potentials"}, "values": {"host_band_gap_eV": 4.9, "stable_charges": null, "transition_levels": [{"charges": "+1/0", "above_valence_band_eV": 1.09, "below_conduction_band_eV": 3.82}, {"charges": "0/-2", "above_valence_band_eV": null, "below_conduction_band_eV": null}, {"charges": "-2/-3", "above_valence_band_eV": 4.57, "below_conduction_band_eV": 0.33}]}, "ground_state": {"method": "r²SCAN", "program": "our DFT code", "energy_above_hull_meV_per_atom": 0, "magnetic_order": "none"}, "notes_on_the_results": {"notes": ["Charges from +1 to −5 were calculated, in a supercell of 60 atoms whose images lie 9.5 Å apart. There, at one mean-value k-point, away from Γ, VASP relaxed 54 defect structures with PBEsol, and then, with r²SCAN, the best at each charge that the defect held. A relaxation stops, often at its first step in the second functional, once it is predicted to gain under 4 meV more in the first or 8 meV in the second, and that gain is counted. One that runs out of steps may have up to 50 meV left. The size correction (after Kumagai and Oba) uses a static permittivity of 9.4.", "At a charge of −1 it was run only without spin, between two states that have spin. So a lower state there may have been missed, and the level that skips it isn't settled.", "As the Fermi level rises through the gap, the defect's charge seems to go from +1 to 0, then −2, then −3. (+1/0) lies 1.09 eV above the valence-band top and 3.82 eV below the conduction-band bottom. (0/−2) isn't settled, and came out 2.74 eV above the valence-band top and 2.16 eV below the conduction-band bottom. It takes more than one electron at once (negative U), and there the charge −1 lies 0.19 eV higher. (−2/−3) lies 4.57 eV above the valence-band top and 0.33 eV below the conduction-band bottom.", "Counting from the valence-band top, the study from r²SCAN's energies, in HSE06's gap of 2.9 eV, has (+1/−1) at 0.74 eV; (−1/−2) at 2.11 eV. That puts (+1/−1) 2.17 eV and (−1/−2) 0.80 eV below HSE06's conduction-band bottom.", "At a charge of −3, one Ag atom nearby moves 2.3 Å towards the site, and then has 3 O at 2.07 to 2.51 Å, and two O have formed a bond of 1.46 Å. At a charge of −2, with one unpaired electron and 54% of the atoms' spin on one Ag, one Ag atom nearby moves 2.6 Å towards the site, and then has 3 O at 2.00 to 2.29 Å, and two O have formed a bond of 1.47 Å. At a charge of 0, with one unpaired electron and 70% of the atoms' spin on one Ag and one O, one O atom nearby moves 1.8 Å, into the empty site, and then has 2 O at 1.47 Å. At a charge of +1, one O atom nearby moves 1.8 Å, into the empty site, and then has 2 O at 1.46 Å.", "At a charge of 0, DD-RSH-CAM leaves a force of 3.1 eV/Å, net of any in the perfect cell, on an atom, so that state might gain up to some tenths of an eV by relaxing.", "At a charge of −3 at least one starting structure didn't settle, or rearranged the whole cell, and is left out. At a charge of −3 or above, the vacancy's holes can bond the anions around it in many ways. So further starting structures brought those anions together, or moved one towards the empty site. The most promising new structures, if any, were also relaxed in r²SCAN, and count where it finds them clearly lower. A still lower one isn't ruled out. Not every starting structure settled in the search for a distortion that traps a hole at a charge of −1, so a lower state at a charge of 0 may have been missed.", "In the study in r²SCAN, the last hole at a charge of +1 is bound hardly more deeply, if at all, than one that traps itself in the perfect crystal, which gains 0.88 eV with its self-interaction avoided. So it may belong or pass to the host, and that charge may not be stable. In our tests on nine oxides of Zn, Cd or main-group metals, DD-RSH-CAM's gap was always wider than the measured one, by 0.7 eV on average. So this gap may be too wide, and levels may lie nearer one edge or both than is given.", "The remaining notes are on the crystal's structure and ground state.", "The ground state's band edges weren't searched for again with spin–orbit coupling, so its gap with that may be too wide."], "on_the_method": {"known_error": "This sort of defect wasn't checked systematically, but donors' levels deeper than 0.1 eV were 0.4 eV from measured ones on average, and anion vacancies' 0.2 eV."}}, "run_times": {"this_property": ["Our DFT code, r²SCAN DFPT permittivity and Born charges with their ground state (60 atoms, 3×3×3 k-mesh, further k-points of its own for the field's response): 2.8 min on 16 vCPUs (Intel Xeon).", "Our DFT code, RPA@r²SCAN dielectric matrix at one q-point with its ground state (60 atoms, 1 k-point, 3,609 empty bands, 100 eV screening cutoff): 4.2 min on 16 vCPUs (Intel Xeon).", "Our DFT code, DD-RSH-CAM single point (60 atoms, 2×2×2 k-mesh): 3.8 min on 32 vCPUs (Intel Xeon).", "Our DFT code, r²SCAN single point (60 atoms, 3×3×3 k-mesh): 11 s on 16 vCPUs (Intel Xeon).", "Our DFT code, HSE06 single point (60 atoms, 2×2×2 k-mesh): 3.0 min on 32 vCPUs (Intel Xeon).", "Our DFT code, r²SCAN single point with band energies (60 atoms, 3×3×3 k-mesh, bands at 4 k-points): 13 s on 16 vCPUs (Intel Xeon).", "Our DFT code, r²SCAN DFPT Γ-point phonons, permittivity and Born charges with their ground state (60 atoms, 3×3×3 k-mesh, further k-points of its own for the field's response): 6.6 min on 16 vCPUs (Intel Xeon).", "pydefect, finite-size charge corrections, 72 runs: 2 to 3 s each on 4 vCPUs, summing to 3.0 min.", "Its runs, timed or not, include those on the perfect crystal, and the semilocal search for the defect's structures."]}}